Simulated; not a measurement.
{"formula": "Na2ThF6", "space_group": "P321", "property": "dielectric response", "method": {"name": "r²SCAN perturbation theory, at 0 K", "program": "dft", "known_error": "In our tests against measurements, in r²SCAN, electronic permittivities of main-group and closed-shell compounds were typically 4% too high (65 crystals), and static ones under 20 were 4% off (85, mostly measured at room temperature)."}, "notes": ["The indices and the reflectance, at normal incidence, hold well below the gap and above the vibrations, and the polarisability is by Clausius and Mossotti's relation. A single permittivity is a mean over directions, and the single index and the reflectance follow from the mean electronic permittivity. The principal indices are listed lowest first, and the birefringence is their spread.", "Tensors have x along a and y in the plane of a and b, and a Born tensor is that of the atom at its site's listed position, with a row for each direction of the field. An element's sites are numbered in the structure's order.", "The listed frequencies are harmonic, at Γ and transverse, with each degenerate set given once. Stability away from Γ wasn't calculated.", "The static permittivity is for a cell that keeps its shape, so it leaves out any part from a piezoelectric strain.", "The values leave out spin–orbit coupling.", "The remaining notes are on the crystal's structure and ground state.", "The gap of a halide in r²SCAN is typically 25 to 35% too narrow, by our tests.", "With spin–orbit coupling a gap in r²SCAN is usually too narrow, so it needn't be nearer the real one than the gap without."], "values": {"static_permittivity": 14.1, "electronic_permittivity": 2.29, "ionic_permittivity": 11.8, "refractive_index": 1.51, "principal_refractive_indices": [1.496, 1.496, 1.543], "birefringence": 0.047, "reflectance_below_the_gap": 0.042, "electronic_polarisability_Å3_per_formula_unit": 8.42, "static_permittivity_tensor": [[6.52, 0, 0], [0, 6.52, 0], [0, 0, 29.3]], "electronic_permittivity_tensor": [[2.24, 0, 0], [0, 2.24, 0], [0, 0, 2.38]], "born_charges_e": [{"site": "Na", "mean": 1.11, "tensor": [[1.15, 0.03, 0], [-0.03, 1.15, 0], [0, 0, 1.04]]}, {"site": "Th", "mean": 5.0, "tensor": [[4.62, 0, 0], [0, 4.62, 0], [0, 0, 5.76]]}, {"site": "F1", "mean": -1.18, "tensor": [[-1.94, 0, 0], [0, -0.76, 0.02], [0, 0.03, -0.85]]}, {"site": "F2", "mean": -1.23, "tensor": [[-1.24, 0, 0], [0, -0.69, -0.01], [0, -0.01, -1.77]]}], "infrared_active_frequencies_cm-1": [53, 146, 147, 174, 196, 211, 224, 272, 272, 288, 308, 328, 367], "permittivity_that_each_adds": [6.0, 0.58, 1.21, 1.43, 0.02, 0.23, 0.08, 0.06, 1.23, 0.26, 0.29, 0.13, 0.32], "other_optical_frequencies_cm-1": [79, 344, 459], "highest_polar_longitudinal_frequency_cm-1": 475}, "structure": {"cell": {"a": 5.946, "c": 3.838}, "sites": [["Na", "2d", "1/3", "2/3", 0.4111], ["Th", "1a", 0, 0, 0], ["F", "3e", 0.618, 0, 0], ["F", "3f", 0.2536, 0, 0.5]], "relaxed_in": "r²SCAN", "starting_structure": "a calculated one from the Materials Project"}, "ground_state": {"method": "r²SCAN", "program": "dft", "energy_above_hull_meV_per_atom": 0, "magnetic_order": "none"}, "notes_on_the_results": {"notes": ["Of the 11.8 that the ions add to the mean permittivity, 6.00 comes from the vibration at 53 cm⁻¹ (kinetic energy 68% Na and 28% F), 1.43 from that at 174 cm⁻¹ (86% F) and 1.23 from that at 272 cm⁻¹ (82% F and 12% Th). The polar vibrations' mean frequency, weighted by what each adds and taken over inverse squares, is 72 cm⁻¹.", "The lowest optical vibration's kinetic energy is 68% Na and 28% F, and the highest one's 100% F."]}, "run_times": {"this_property": ["r²SCAN DFPT Γ-point phonons, permittivity and Born charges with their ground state (9 atoms, 96 k-points, further k-points of its own for the field's response): 16 s on 16 vCPUs (AMD EPYC)."]}}